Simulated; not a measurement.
{"formula": "La3S4", "space_group": "I-43d", "property": "the elastic constants, and the bulk, shear and Young's moduli, in a hybrid", "method": {"name": "small strains in a hybrid, starting from the crystal as relaxed in PBE0", "program": "dft", "run_in": "PBE0", "as_run": ["The DFT code strained the relaxed crystal in PBE0. Its stresses are corrected for a coarse k-mesh by runs of r²SCAN. r²SCAN has next to no gap there, so a second coarse mesh checks that correction. With unscreened exchange a metal's shear constants may be further off."], "by_quantity": ["elastic constant C₁₁, elastic constant C₁₂, elastic constant C₁₃, elastic constant C₃₃, elastic constant C₄₄, elastic constant C₆₆: PBE0; from a calculation that gave no moduli"], "in_general": "The crystal is strained slightly along each independent direction, in the hybrid that relaxed it and its own magnetic order. Each cell's atoms are relaxed on a coarse k-mesh, and r²SCAN's change of stress on a fine one corrects for that, except in a magnetic or correlated insulator, or where a strain nearly closes r²SCAN's gap. The moduli are Hill's means at 0 K. The DFT code relaxes the crystal and each strained cell's atoms, and gives the stresses. Our own scripts combine them and fit the constants.", "caveats": ["Those differ slightly, which adds to the error of any difference between the runs, and can by itself fail a check."]}, "caution": "Some of these results are doubtful; see the notes after them.", "structure": {"cell": {"a": 8.716}, "sites": [["La", "12a", 0.375, 0, 0.25], ["S", "16c", 0.0743, 0.0743, 0.0743]], "relaxed_in": "PBE0", "starting_structure": "a measured one from the Crystallography Open Database"}, "values": {"bulk_modulus_in_GPa": null, "shear_modulus_in_GPa": null, "Young's_modulus_in_GPa": null}, "notes_on_the_results": {"notes": ["The DFT code strained the relaxed crystal in PBE0. Its stresses are corrected for a coarse k-mesh by runs of r²SCAN. r²SCAN has next to no gap there, so a second coarse mesh checks that correction. With unscreened exchange a metal's shear constants may be further off.", "Elastic constants in GPa (atoms relaxed under strains of about 2%): C₁₁ = 77.7, C₁₂ = 79.0, C₄₄ = 21.3.", "The crystal is mechanically unstable, and has no moduli: a strain in the proportions ε₁ = ε₂ = −0.5, ε₃ = 1 lowers its energy. That strain's stiffness is so near zero that a small error could reverse this.", "A strain moves atoms by up to 0.13 Å, so a constant may depend on the strain's size.", "With 64 k-points on the coarse mesh in place of 32, it isn't clearly stable either."], "on_the_method": {"caveats": ["The crystal is mechanically unstable, and has no moduli: a strain in the proportions ε₁ = ε₂ = −0.5, ε₃ = 1 lowers its energy. That strain's stiffness is so near zero that a small error could reverse this.", "With 64 k-points on the coarse mesh in place of 32, it isn't clearly stable either."]}}, "run_times": {"this_calculation": ["r²SCAN relaxation in a fixed cell for the elastic constants, 3 runs (14 atoms, 8×8×8 k-mesh): from 24 s (3 steps) to 2.1 min (6 steps) on 16 vCPUs, summing to 4.3 min.", "PBE0 relaxation in a fixed cell for the elastic constants, 2 runs (14 atoms, 32 k-points, 7 steps): 3.6 to 14 min each on 16 vCPUs.", "r²SCAN single point for the elastic constants, 4 runs (14 atoms): from 13 s (32 k-points) to 18 s (4×4×4 k-mesh) on 4 vCPUs (Intel Xeon), summing to 63 s.", "r²SCAN single point for the elastic constants, 2 runs (14 atoms, 8×8×8 k-mesh): 19 to 34 s each on 16 vCPUs.", "PBE0 single point for the elastic constants, 2 runs (14 atoms, 4×4×4 k-mesh): 1.7 to 2.4 min each on 16 vCPUs (AMD EPYC).", "Together these used 7.1 vCPU-hours."]}}